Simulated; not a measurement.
{"formula": "YF3", "space_group": "P6_3/m", "property": "point defect", "of": {"defect": "Ti on Y's site"}, "method": {"name": "r²SCAN supercell at one k-point, searched from several starting structures in PBEsol, relaxed in VASP, given its energies by single points in our DFT code, corrected for its size, and set against HSE06's band edges", "program": "VASP 6.6.1 for the supercells' structures, with our DFT code for their energies, our DFT code for the band edges and the permittivity, and pydefect 0.10.1 for the correction", "known_error": "Twenty-nine levels of Ti to Cu, nearly all in tetrahedral semiconductors, were 0.2 eV from measured ones on average, but both in gaps of over 3.5 eV were 0.8 too high; formation energies were 0.5 eV off for Schottky and Frenkel pairs, nearly all in halides, and a like calculation of neutral oxygen vacancies was 0.8 eV off. All those tests but the oxygen vacancies' had VASP's energies for the supercells, and not our DFT code's. The cells weren't relaxed again in our DFT code, which would usually change the energies only slightly. A capture's relaxation and emission peak are more sensitive to that."}, "notes": ["Charges from +1 to −3 were calculated, in a supercell of 72 atoms whose images lie 10.2 Å apart. There, at one mean-value k-point, away from Γ, VASP relaxed 25 defect structures with PBEsol, and then, with r²SCAN, the best at each charge that the defect held. A relaxation stops, often at its first step in the second functional, once it is predicted to gain under 4 meV more in the first or 8 meV in the second, and that gain is counted. One that runs out of steps may have up to 50 meV left. The size correction (after Kumagai and Oba) uses a static permittivity of 6.4 to 9.0 by axis.", "Where Ti has a partly filled d or f shell, its levels are less sure, since r²SCAN misplaces such a shell.", "The remaining notes are on the crystal's structure and ground state.", "The gap of a halide in r²SCAN is typically 25 to 35% too narrow, by our tests."], "values": {"host_band_gap_eV": 10.43, "stable_charges": [1, 0, -1, -3], "further_charges_may_be_stable": true, "transition_levels": [{"charges": "+1/0", "above_valence_band_eV": 4.87, "below_conduction_band_eV": 5.56}, {"charges": "0/-1", "above_valence_band_eV": 7.15, "below_conduction_band_eV": 3.28}, {"charges": "-1/-3", "above_valence_band_eV": 10.03, "below_conduction_band_eV": 0.4}], "formation_energy_with_fermi_level_at_valence_band_top_eV": {"+1": -3.66, "0": 1.21, "-1": 8.37, "-2": 18.41, "-3": 28.43}, "formation_energy_with_fermi_level_in_mid_gap_eV": 1.21, "growth_for_these_energies": {"favours_the_defect": "most", "chemical_potentials_from_elements_at_0_K_eV": {"Ti": -2.74, "Y": -6.01}, "in_equilibrium_with": ["solid TiF₃ from the Materials Project"]}, "unpaired_electrons": {"+1": 0, "0": 1, "-1": 2, "-3": 2}, "capture_of_a_carrier": {"charge_before": 1, "captures": "electron", "zero_phonon_line_eV": 5.56, "relaxation_energy_eV": 1.93, "mean_phonon_energy_meV": 51, "huang_rhys_factor": 37.6, "classical_barrier_to_nonradiative_capture_eV": 1.71, "emission_peak_if_radiative_eV": 3.63, "emission_width_at_300_K_eV": 0.85}}, "structure": {"cell": {"a": 5.872, "c": 3.576}, "sites": [["Y", "2c", "1/3", "2/3", 0.25], ["F", "6h", 0.4053, 0.0855, 0.25]], "relaxed_in": "r²SCAN", "starting_structure": "a calculated one from the Open Quantum Materials Database"}, "ground_state": {"method": "r²SCAN", "program": "our DFT code", "energy_above_hull_meV_per_atom": 18, "magnetic_order": "none"}, "notes_on_the_results": {"notes": ["Aligned by the mean electrostatic potential, HSE06's valence-band top lies 1.07 eV below r²SCAN's, and its conduction-band bottom 0.45 eV above r²SCAN's, whose gap is 8.91 eV with the supercell's settings. Unless it is said below, a deep level stays put while those edges move, so its depth changes by that edge's shift.", "The formation energies and levels are from single points in our DFT code with r²SCAN, at the same k-point, on the structures that VASP relaxed: the perfect cell's and the defect's at charges of +1, 0, −1, −2 and −3. The elements' energies are our DFT code's too, as the chemical potentials are. The structures, the spins, the orbitals that decide which states count and the relaxation that follows a capture are VASP's. So are r²SCAN's own gap and band edges above, and the energy by which the perfect crystal traps a carrier, which therefore compares only roughly with the energies here.", "The level (−1/−3) takes more than one electron at once, but there the charge −2 lies 0.01 eV higher, so near that a negative U isn't shown.", "At a charge of +1, it has 9 F at 2.04 to 2.14 Å, where Y had 9 F at 2.28 to 2.33 Å. At a charge of 0, with one unpaired electron and 97% of the atoms' spin on one Ti, it has 8 F at 2.05 to 2.29 Å, where Y had 9 F at 2.28 to 2.33 Å (of which 1 F is now 2.79 Å away), and lies 0.3 Å off the site. At a charge of −1, with two unpaired electrons and 97% of the atoms' spin on one Ti, it has 6 F at 2.09 to 2.26 Å, where Y had 9 F at 2.28 to 2.33 Å (of which 3 F are now 2.59 to 2.78 Å away), and lies 0.3 Å off the site. At a charge of −3, with two unpaired electrons and 90% of the atoms' spin on one Ti, it has 6 F at 2.16 to 2.54 Å, where Y had 9 F at 2.28 to 2.33 Å (of which 3 F are now 2.86 to 3.14 Å away), and lies 0.7 Å off the site, and one F atom has moved 0.9 Å off its site.", "At a charge of +1 the defect can capture an electron from the conduction-band bottom, which frees 5.56 eV. The atoms then move, by 3.6 amu^½ Å in mass-weighted distance, and give 1.93 eV to phonons, so the emission peaks at 3.63 eV. Of that relaxation, 0.55 eV is the correction for the cell's size, mostly for the ions' polarisation beyond it. The motion and its forces are only those within the cell. By the forces that set off that motion, the phonons' mean energy is 51 meV, and so the Huang–Rhys factor is 38. That makes the band 0.74 eV wide at half its height in the cold, and 0.85 eV at 300 K. The two states' parabolas cross 1.7 eV up, which is the classical barrier to capture without light. Any error in HSE06's gap passes into these energies. Stiff modes rule the phonons' mean energy, so the Huang–Rhys factor is a lower bound. This isn't the light of a transition within Ti's own d or f shells, which wasn't calculated. The electron is taken from its band's edge, though by this method it first traps itself in this crystal, by 0.99 eV, which would lower the zero-phonon line by as much. In our tests in GaN, this method's emission peaks were 0.15 to 0.9 eV too low.", "F₂ is taken as no richer than at 1000 K and 1 bar, and all else is at 0 K. With the Fermi level less than 3.66 eV above the valence-band top, or less than 2.06 eV below the conduction-band bottom, its energy is below zero, so it would form until it had pushed the Fermi level back.", "The size correction reaches 2.0 eV, so the energy at a charge of −3 is less sure. The level (−1/−3) lies inside r²SCAN's own conduction band, and would leave the gap if it moved with that edge to HSE06's. By this method, the last electron at a charge of −3 is bound hardly more deeply, if at all, than one that traps itself in the perfect crystal, which gains 0.99 eV with its self-interaction avoided. So it may belong or pass to the host, and that charge may not be stable. Each charge's spin was chosen at a k-point that splits degenerate levels, and in PBEsol unless another came close there, so a higher one may be the true one. Only the nearest neighbours are listed, so longer bonds may be left out. HSE06 often makes so wide a gap too narrow, by a few tenths of an eV or, in the widest, by over 2 eV, so levels may lie further from one edge or both than is given, and one just inside the true gap may be missed. The edges' error also passes into the formation energies of charged states, and of those with a shallow or localised carrier.", "The remaining notes are on the crystal's structure and ground state.", "The crystal lies 18 meV per atom above another structure of this formula, a measured one (COD 4124705) in space group Pnma."]}, "run_times": {"this_property": ["Our DFT code, r²SCAN single point (8 atoms, 112 k-points): 5 s on 4 vCPUs (AMD EPYC).", "Our DFT code, HSE06 single point with band energies (8 atoms, 96 k-points, bands at 1 k-point): 14 s on 16 vCPUs (AMD EPYC).", "Our DFT code, r²SCAN single point with band energies (8 atoms, 200 k-points, bands at 4 k-points): 6 s on 4 vCPUs (AMD EPYC).", "Our DFT code, r²SCAN DFPT Γ-point phonons, permittivity and Born charges with their ground state (8 atoms, 112 k-points, further k-points of its own for the field's response): 13 s on 16 vCPUs (AMD EPYC).", "pydefect, finite-size charge corrections, 27 runs: 2 to 4 s each on 4 vCPUs, summing to 72 s.", "Our DFT code, r²SCAN single point, 6 runs (72 atoms, 1 k-point): from 21 s (charged cell) to 48 s (spin-polarised, charged cell) on 4 vCPUs (Intel Xeon), summing to 3.4 min.", "Its runs, timed or not, include those on the perfect crystal, and any on an element, but not those behind its hull of competing phases."]}}